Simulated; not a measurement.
{"formula": "TiCo2Zn", "space_group": "P4/mmm", "property": "magnetocrystalline anisotropy and orbital moments", "method": {"name": "r²SCAN with spin–orbit coupling, in the projected form, by second variation, summed by tetrahedra", "program": "dft", "known_error": "On 20 ferromagnetic metals in our tests, given their measured structures and orders, it had the measured easy direction for 16 and the anisotropy constant within a factor of two for 10, but another order can reverse its sign. r²SCAN has no unique form for spins that can tilt. On 60 random magnets with small cells, in the DFT code but with smearing, older PAW data and coarser k-meshes, the spin–orbit part in its multicollinear form, which we trust less, differed from the projected form's by a median of 21%, and had the other sign for 6. In the projected form, second variation came within 10% of self-consistent runs for 56 of the 58 of those that had both."}, "notes": ["In the calculated order, spins are opposed in all of the Co–Co pairs at 2.80 Å and in none at 2.98 Å. The real crystal's pattern can be another.", "The anisotropy is for 0 K, and includes the dipolar energy. We haven't tested the orbital moments against measurements.", "The remaining notes are on the crystal's structure and ground state.", "r²SCAN can give a metal moments that are too large, or that the real one lacks, and can choose the wrong order."], "values": {"anisotropy_constant_MJ_per_m3": -0.39, "anisotropy_energy_meV_per_magnetic_atom": -0.06, "easy_plane_at_right_angles_to": "c", "direction_is_clear_of_the_k_point_error": true, "orbital_moments_μB": {"spins along c": {"Co": 0.042}, "spins along a": {"Co": 0.047}}}, "structure": {"cell": {"a": 2.975, "c": 5.607}, "sites": [["Ti", "1a", 0, 0, 0], ["Co", "2h", 0.5, 0.5, 0.2505], ["Zn", "1b", 0, 0, 0.5]], "relaxed_in": "r²SCAN", "starting_structure": "a calculated one from the Open Quantum Materials Database"}, "ground_state": {"method": "r²SCAN", "program": "dft", "energy_above_hull_meV_per_atom": null, "magnetic_order": "antiferromagnetic"}, "notes_on_the_results": {"notes": ["Spin–orbit coupling is added to the collinear state by second variation. In r²SCAN the spin moments within atomic spheres are Co ±1.23 μB.", "The spins lie in the plane at right angles to c. Along c they cost 0.060 meV per magnetic atom more, so K = −0.387 MJ/m³, to within about 0.146 from the k-points and how they are summed.", "In meV per magnetic atom, the energy along a less that along c is made of −0.043 from spin–orbit coupling in second variation with smearing, +0.000 from removing the smearing and −0.016 from the dipolar fields between the atoms (without a sample's shape). Half the change in each element's spin–orbit energy is Ti +0.010, Co −0.058, Zn +0.005. That splits what two elements cause together equally between them, and would add up to the first part if second order were exact.", "Orbital moments are means over a site's atoms, projected on orthogonalised (Löwdin) atomic orbitals, in second variation, and positive where parallel to the atom's spin.", "The dipolar part is summed over the spin density of the run without spin–orbit coupling. It leaves out each atom's field on itself, taking an atom to be all the points that lie nearest to it. With touching spheres as the atoms, it would be −0.015 meV per magnetic atom, in place of −0.016.", "In its projected form, r²SCAN sees the spin density only along the direction that is being tested, so a tilt of the spins away from that direction has no exchange field.", "The finest k-mesh has 31,941 points. The directions' energies are summed on it by tetrahedra, which have no smearing but converge more slowly with the k-mesh. The density, the spin and orbital moments and the elements' shares have a Gaussian smearing of 0.1 eV. The PAW data and the cutoff, of 561 eV, are the defaults of the DFT code.", "The remaining notes are on the crystal's structure and ground state.", "The energy above the hull isn't given."]}, "run_times": {"this_property": ["r²SCAN single point (4 atoms, 1,183 k-points, spin-polarised): 19 s on 4 vCPUs (Intel Xeon).", "NumPy and SciPy, dipolar sum over the spin density: 2 s on 4 vCPUs (Intel Xeon).", "r²SCAN single point with force-theorem magnetic anisotropy, continued from the converged state, 2 runs (4 atoms, 1,183 k-points, spin-polarised): 2.4 min (9,464-point k-mesh for the non-self-consistent bands) and 6.5 min (31,941-point k-mesh for the non-self-consistent bands) on 4 vCPUs (Intel Xeon).", "Together these used 37 vCPU-minutes."]}}